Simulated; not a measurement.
{"formula": "GdFeO3", "space_group": "Pnma", "property": "how the gap and the moments change with volume and pressure", "method": {"name": "a calculation under pressure, starting from the crystal as relaxed in BEEF-vdW", "program": "VASP 6.6.1", "run_in": "BEEF-vdW", "as_run": ["VASP calculated the response to pressure, in BEEF-vdW."], "in_general": "The crystal is held at 2% less and more volume, or 1% if its gap is narrow, with its shape and atoms relaxed, in the ground state's own method and magnetic order. The gap is that method's own, and not a hybrid's. No slope counts where the two sides differ widely, as when another band edge or spin state takes over. Our DFT code, VASP or ABINIT gives each cell's forces, stress, moments and levels. Our own scripts choose the cells, relax their atoms outside our DFT code, correct VASP's stress for its cutoff and take differences."}, "values": {"gap's_slope_with_the_logarithm_of_the_volume_in_eV": 1.3, "gap's_slope_with_pressure_in_meV_per_GPa": -8.4, "least_direct_gap's_slope_with_the_logarithm_of_the_volume_in_eV": 1.3, "growth_of_the_moments_for_1%_more_volume_in_%": 0.09, "bulk_modulus_under_hydrostatic_pressure_in_GPa": 156}, "structure": {"cell": {"a": 5.703, "b": 7.764, "c": 5.404}, "sites": [["Gd", "4c", 0.0659, 0.25, 0.483], ["Fe", "4a", 0, 0, 0], ["O", "4c", 0.4636, 0.25, 0.6059], ["O", "8d", 0.1966, 0.5548, 0.6967]], "relaxed_in": "BEEF-vdW", "starting_structure": "a measured one from the Crystallography Open Database"}, "notes_on_the_results": {"notes": ["VASP calculated the response to pressure, in BEEF-vdW.", "Under pressure: with 2% less and more volume (steps of 0.02 in ln V), and the shape and atoms relaxed, in the same magnetic order, the pressure changes by +3.26 and −2.97 GPa, which is a bulk modulus of 156 GPa. Each 1% of volume changes a by 0.30%, b by 0.38% and c by 0.32%.", "The BEEF-vdW gap changes by −30 meV when squeezed and by +22 meV when stretched, so dE/d ln V is 1.30 eV and dE/dP is −8.4 meV per GPa.", "The gap stays direct, so the least direct gap has the same slope.", "The integral of the spin density's size, which is 2.21 μB per atom, changes by −0.19% when squeezed and by +0.18% when stretched, so d ln m/d ln V is 0.09."]}, "run_times": {"this_calculation": ["The learned potential PET-OMat, finite-difference Hessian to precondition DFT's relaxation, 8 runs (20 atoms): 10 to 12 s each on 4 vCPUs, summing to 85 s.", "VASP, BEEF-vdW relaxation in a fixed cell, 8 runs (20 atoms, 180 k-points, spin-polarised): from 33 min (2 steps) to 84 min (3 steps) on 32 vCPUs, summing to 7.8 h.", "VASP, BEEF-vdW single point with band energies, 3 runs (20 atoms, 180 k-points, spin-polarised): from 44 min (bands at 57 k-points) to 55 min (bands at 81 k-points) on 32 vCPUs (Intel Xeon), summing to 2.4 h.", "Together these used 325 vCPU-hours."]}}